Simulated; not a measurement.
{"formula": "NaIn3S5", "space_group": "Pbam", "property": "elastic stiffness", "method": {"name": "r²SCAN, from the stresses under strains of about 1% with the atoms relaxed, at 0 K", "program": "dft", "known_error": "In our tests of r²SCAN on semiconductors and insulators without moments, the bulk modulus was typically 6% from the measured one (167 crystals), and the shear modulus 4%, mostly too high (57)."}, "notes": ["The constants are the independent ones, in Voigt's notation, with x along a and y in the plane of a and b.", "The first three moduli are a polycrystal's, as Hill's means of Reuss's and Voigt's bounds, and they give the sound speeds and the Debye temperature. The hydrostatic bulk modulus is a single crystal's, in the limit of zero pressure. The minimum conductivity is Cahill's estimate of what vibrations alone would carry in the same solid fully disordered, at high temperature, and isn't the crystal's.", "An elastically stable crystal can still have unstable vibrations.", "The remaining notes are on the crystal's structure and ground state.", "The gap in r²SCAN is typically 20 to 30% too narrow, by our tests."], "caution": "The crystal's structure or ground state is in some doubt; see the notes after the results.", "values": {"bulk_modulus_GPa": 57.4, "shear_modulus_GPa": 27.6, "young_modulus_GPa": 71.3, "poisson_ratio": 0.29, "elastically_stable": true, "elastic_constants_GPa": {"C11": 95.6, "C12": 41.9, "C13": 30.6, "C22": 83.4, "C23": 36.3, "C33": 122, "C44": 24.5, "C55": 26.6, "C66": 25.6}, "density_g_per_cm3": 4.52, "hydrostatic_bulk_modulus_GPa": 57.1, "bulk_modulus_bounds_GPa": [57.1, 57.7], "shear_modulus_bounds_GPa": [27.0, 28.2], "universal_anisotropy_index": 0.23, "bulk_over_shear_modulus": 2.08, "young_moduli_along_x_y_z_GPa": [73.1, 60.4, 104], "linear_compressibilities_along_x_y_z_per_TPa": [5.91, 7.01, 4.62], "longitudinal_sound_speed_km_per_s": 4.56, "transverse_sound_speed_km_per_s": 2.47, "mean_sound_speed_km_per_s": 2.76, "debye_temperature_K": 295, "minimum_lattice_thermal_conductivity_W_per_m_K": 0.68}, "structure": {"cell": {"a": 12.534, "b": 16.222, "c": 3.813}, "sites": [["Na", "4g", 0.2468, 0.1283, 0], ["In", "2a", 0, 0, 0], ["In", "2d", 0, 0.5, 0.5], ["In", "4g", 0.0361, 0.3012, 0], ["In", "4h", 0.2106, 0.8788, 0.5], ["S", "4g", 0.0776, 0.8425, 0], ["S", "4g", 0.1364, 0.444, 0], ["S", "4h", 0.0854, 0.6407, 0.5], ["S", "4h", 0.1386, 0.0257, 0.5], ["S", "4h", 0.1672, 0.2541, 0.5]], "relaxed_in": "r²SCAN", "starting_structure": "a calculated one from the Materials Project"}, "ground_state": {"method": "r²SCAN", "program": "dft", "energy_above_hull_meV_per_atom": 3, "magnetic_order": "none"}, "notes_on_the_results": {"notes": ["The remaining notes are on the crystal's structure and ground state.", "Learned potentials relaxed some other structures of this formula and put them higher, and DFT didn't calculate them, so one may still be lower."]}, "run_times": {"this_property": ["r²SCAN relaxation in a fixed cell for the elastic constants, 7 runs (36 atoms, 24 k-points): from 25 s (5 steps) to 76 s (6 steps) on 16 vCPUs, summing to 4.3 min."]}}